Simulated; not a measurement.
{"formula": "CaNbRu", "space_group": "P4/nmm", "property": "relaxed structure and formation energy", "method": {"name": "r²SCAN", "program": "dft", "known_error": "On alloys and other crystals with few anions or none in our tests, it missed measured formation enthalpies by 0.05 eV per atom and volumes by 1.5% on average. Its competing phases and elements may have used any of our builds. Put on one zero, their energies agreed within 0.13 meV per atom in nine of ten, but about one magnetic run in fifty ended in another state."}, "notes": ["A learned potential took the relaxation's first steps, and DFT finished it. No distortion of lower symmetry was looked for, except any that an order of spins or orbitals brings, so the crystal may be unstable against one.", "The hull is built from a list of measured and predicted phases of these elements, in the same method. Most of those were relaxed by a learned potential and then loosely by DFT, which in a few left the potential's cell as it was.", "In our tests the cohesive energies of 22 transition metals missed by 0.4 eV per atom on average, and a compound carries its elements' errors in proportion.", "The states at the Fermi level are averaged over about 0.1 eV.", "Our list of phases has no other structure of this formula, so none was compared."], "caution": "Some of these results are doubtful; see the notes after them.", "structure": {"origin_choice": 2, "cell": {"a": 4.419, "c": 7.109}, "sites": [["Ca", "2c", 0.25, 0.25, 0.354], ["Nb", "2a", 0.75, 0.25, 0], ["Ru", "2c", 0.25, 0.25, 0.822]], "relaxed_in": "r²SCAN", "before_relaxation": {"source": "a calculated one from the Alexandria database", "space_group": "P4/nmm", "origin_choice": 2, "cell": {"a": 4.463, "c": 7.042}, "sites": [["Ca", "2c", 0.25, 0.25, 0.355], ["Nb", "2a", 0.75, 0.25, 0], ["Ru", "2c", 0.25, 0.25, 0.8186]]}}, "values": {"formation_energy_eV_per_atom": -0.103, "energy_above_hull_meV_per_atom": 104, "cohesive_energy_eV_per_atom": 5.04, "band_gap_eV": 0.0, "states_at_fermi_level_per_eV_per_atom": 0.8, "unenhanced_sommerfeld_coefficient_mJ_per_K2_per_mol_of_atoms": 1.89, "density_g_per_cm3": 5.6, "volume_Å3_per_atom": 23.14, "magnetic_order": "ferromagnetic", "kind_of_order_is_decided_in_this_method": true, "net_moment_μB_per_formula_unit": 0.4, "dimensions_of_bonding": 3, "is_polar": false, "nearest_neighbours_Å": {"Nb–Ru": 2.55, "Ca–Ru": 3.33}, "neighbours": {"Ca": "5 Ru (1 at 3.33 and 4 at 3.37 Å), 4 Nb at 3.35 Å and 4 Ca at 3.75 Å", "Nb": "4 Ru at 2.55 Å, 4 Nb at 3.12 Å and 4 Ca at 3.35 Å [distorted cuboctahedron]", "Ru": "4 Nb at 2.55 Å and 5 Ca (1 at 3.33 and 4 at 3.37 Å)"}, "lowest_mixture_of_other_formulas": [{"formula": "NbRu", "space_group": "Immm", "share_of_atoms": 0.667, "formation_energy_eV_per_atom": -0.309, "structure_is_by_analogy": true}, {"formula": "Ca", "share_of_atoms": 0.333}], "energy_above_that_mixture_meV_per_atom": 104}, "notes_on_the_results": {"notes": ["The formation energy is relative to fcc Ca, bcc Nb and hcp Ru.", "DFT often gives a metal weak moments that the real one lacks, so this one's may not be real."]}, "run_times": {"relaxation_and_ground_state": ["The learned potential PET-MAD, first guess at the structure, which DFT may not use (6 atoms): 15 s on 4 vCPUs (Intel Xeon).", "r²SCAN single point, 12 runs: from 7 s (6 atoms, 216 k-points, spin-polarised, light settings) to 95 s (12 atoms, 128 k-points, spin-polarised, light settings) on 4 vCPUs, summing to 6.5 min.", "r²SCAN single point (12 atoms, 108 k-points, spin-polarised, light settings): 17 s on 16 vCPUs (AMD EPYC).", "r²SCAN relaxation (6 atoms, 294 k-points, spin-polarised, 6 steps): 17 s on 16 vCPUs (Intel Xeon).", "r²SCAN relaxation (6 atoms, 294 k-points, 5 steps): 22 s on 4 vCPUs (Intel Xeon).", "r²SCAN single point with band energies (6 atoms, 640 k-points, bands at 165 k-points, spin-polarised): 24 s on 16 vCPUs (Intel Xeon).", "Together these used 44 vCPU-minutes."]}}